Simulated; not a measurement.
{"material": "an amorphous solid of 30.0% Li₂O, 70.0% GeO₂ by moles", "nominal_atomic_percent": {"Ge": 23.33, "Li": 20.0, "O": 56.67}, "how_its_cells_were_made": "The learned potential PET-MAD-S 1.6 cooled 6 melts of about 100 atoms (starting temperature 3300 to 3600 K) at 90 to 98 K/ps, with its pressure corrected to DFT's, to 45% of their starting temperature, and then to 300 K in a few ps. VASP, in r²SCAN+rVV10 without spin, then relaxed each glass's atoms and volume at 0 K. Springs kept the hot anions from pairing. So fast a quench leaves more disorder than a real glass has, and the composition may really crystallise or unmix.", "cell": "Number 6 of 6. One cell's values scatter about the glass's.", "atoms_in_the_cell": {"Ge": 24, "Li": 20, "O": 58}, "structure": {"method": "A learned potential's quench, last relaxed in r²SCAN+rVV10 by our DFT code.", "cubic_cell_side_angstrom": 10.681, "positions_angstrom": {"Ge": [[10.12, 9.82, 7.87], [4.93, 0.76, 3.07], [7.96, 2.06, 8.24], [8.44, 9.42, 2.07], [5.67, 8.08, 7.67], [3.67, 8.93, 1.93], [8.88, 4.92, 1.01], [4.53, 10.52, 5.98], [0.85, 10.18, 2.38], [7.81, 1.96, 2.31], [6.02, 6.93, 2.43], [7.74, 10.28, 9.98], [9.59, 7.32, 6.14], [7.5, 5.57, 8.68], [8.22, 2.7, 5.32], [9.95, 9.79, 4.66], [9.76, 4.56, 7.0], [1.35, 4.96, 1.34], [3.24, 2.9, 6.48], [3.6, 6.06, 6.46], [2.96, 3.21, 3.28], [4.34, 9.74, 9.79], [0.62, 2.42, 8.32], [5.16, 3.42, 8.99]], "Li": [[6.84, 6.31, 5.64], [1.21, 5.5, 4.65], [3.21, 6.19, 3.38], [2.24, 8.46, 4.87], [6.96, 8.81, 4.41], [0.63, 2.31, 0.82], [3.21, 2.21, 10.09], [5.48, 4.48, 4.47], [8.0, 5.26, 3.77], [7.15, 7.45, 10.61], [10.45, 7.09, 2.89], [1.58, 0.32, 10.05], [4.22, 5.09, 0.69], [0.69, 1.97, 5.24], [3.24, 6.96, 9.72], [2.38, 0.15, 7.65], [7.73, 10.25, 6.57], [5.72, 3.66, 1.56], [2.12, 4.81, 8.95], [1.73, 8.05, 7.76]], "O": [[4.19, 4.37, 2.91], [2.23, 9.17, 2.88], [6.07, 9.71, 10.04], [0.97, 10.06, 8.59], [4.74, 3.35, 10.66], [0.45, 0.23, 3.96], [2.73, 6.3, 7.94], [4.22, 8.41, 8.61], [5.19, 6.94, 6.43], [3.04, 9.71, 6.19], [8.77, 2.07, 3.75], [3.38, 1.5, 3.24], [3.47, 0.43, 9.37], [8.42, 9.84, 8.39], [7.3, 4.11, 5.12], [4.7, 10.35, 1.73], [8.09, 0.44, 1.52], [1.02, 0.51, 1.08], [10.2, 8.97, 2.24], [5.85, 6.19, 0.9], [8.44, 9.0, 0.29], [8.27, 5.75, 10.26], [1.75, 3.32, 2.01], [0.46, 4.2, 8.03], [2.67, 6.63, 5.12], [8.41, 9.96, 3.86], [1.37, 2.27, 9.83], [9.77, 10.46, 6.24], [4.38, 1.6, 6.04], [1.31, 5.98, 2.73], [7.84, 3.48, 1.39], [8.39, 3.81, 8.22], [3.53, 3.3, 8.26], [5.85, 5.01, 8.59], [10.49, 4.33, 0.64], [7.71, 1.5, 6.49], [10.35, 5.75, 5.73], [5.36, 10.36, 4.39], [6.35, 6.09, 3.86], [2.44, 5.48, 0.09], [10.62, 8.17, 4.8], [9.84, 3.18, 5.88], [9.81, 1.53, 8.18], [6.91, 7.36, 8.67], [1.71, 1.91, 6.97], [6.08, 2.03, 2.73], [10.43, 8.06, 7.51], [4.37, 7.61, 2.79], [7.91, 1.32, 9.89], [8.65, 5.96, 7.37], [6.14, 2.2, 8.3], [3.39, 8.66, 0.24], [4.18, 4.42, 6.04], [5.89, 9.69, 6.88], [6.99, 8.44, 2.46], [8.9, 6.0, 2.33], [8.01, 7.89, 5.71], [2.18, 3.28, 4.88]]}}, "density": {"method": "The volume that VASP's r²SCAN+rVV10 gave after the learned potential's quench.", "known_error": "It was 4% from the measured density (root mean square) in 45 oxide glasses and dense films.", "g_per_cm3": 3.83}, "thermal_conductivity": {"method": "Calculated by the harmonic theory of Allen and Feldman, in r²SCAN+rVV10 without spin, by our plane-wave PAW DFT code. That relaxed the cell's atoms again at its volume, to 0.003 eV/Å, and found its force constants by perturbation theory, at 500 eV and Γ. They were interpolated to 4×4×4 wavevectors, with the long-ranged forces of the Born charges. A mode's diffusivity sums its couplings to the others by the heat flux, and we gave that sum's delta function a Gaussian's standard deviation of 1.2 meV, which is four spacings of the lower half of the modes. The modes have Bose–Einstein statistics, and the structure is frozen at every temperature. Anharmonicity, the long free paths of sound waves, any electrons' heat and a film's interfaces are left out.", "known_error": "It usually reads low, and it failed its check on films. For about 55 bulk oxide glasses at room temperature, it gave a median 0.8 of the measured value, and 0.65 to 1.1 for eight in ten. About a quarter of those were measured as diffusivities, which we multiplied by our own heat capacities. For 19 oxide and nitride films the median was 0.8 too, but that range was 0.5 to 1.6, and it predicted the changes between one laboratory's films no better than assuming none. In–Zn and In–Ga–Zn oxides read 0.45 to 0.75, and no oxide of Hf or Zr could be checked. Other temperatures are nearly unchecked, and the cold values can be much lower still, as Si₃N₄'s was at 100 K.", "at_300_k_w_per_m_k": 0.855, "along_x_y_and_z_at_300_k_w_per_m_k": [0.847, 0.84, 0.878], "by_temperature_w_per_m_k": {"100 K": 0.448, "150 K": 0.616, "200 K": 0.727, "250 K": 0.802, "300 K": 0.855, "400 K": 0.921, "500 K": 0.958, "600 K": 0.981}}, "dielectric_response": {"method": "Perturbation theory in r²SCAN+rVV10 by our DFT code, on a shifted 2×2×2 mesh, with the ions' part from the harmonic modes at Γ. One soft mode can dominate that part in a cell.", "known_error": "These weren't themselves checked against measurements. In 356 oxide cells both constants were a median 2% above those of a method in VASP, whose static constant erred by about 25% against measured oxides. That one was 1.6 to 1.8 times too high for five of nine films with much La or Zr, and only 0.4 to 0.6 of the four highest measured constants, those of Nb₂O₅, SrTa₂O₆, LaLuO₃ and a bismuth borate.", "electronic_dielectric_constant": 2.96, "static_dielectric_constant": 8.78, "mean_born_charges_e": {"Ge": 3.32, "Li": 1.08, "O": -1.75}}, "run_times": ["r²SCAN+rVV10 relaxation, perturbation theory with a field and Allen–Feldman sums in our DFT code (102 atoms): 430 s on 16 vCPUs (AMD EPYC)."]}